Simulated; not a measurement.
{"formula": "VPO4", "space_group": "Pnma", "property": "magnetic ground state among collinear orders", "method": {"name": "r²SCAN+U (U = 1 eV on V)", "program": "dft", "known_error": "On oxides and halides with a U in our tests, it told rightly whether a magnet has a net moment or is an antiferromagnet in 158 of 184, missed measured ordered moments by 0.3 μB on average, and gave an order to 10 of 11 that really have none. Its competing phases and elements may have used any of our builds. Put on one zero, their energies agreed within 0.13 meV per atom in nine of ten, but about one magnetic run in fifty ended in another state."}, "notes": ["The moments are spins alone, and a site's is that within a sphere whose radius is about 0.4 of its atom's shortest bond.", "In our tests on oxides, the gap in r²SCAN with a U missed measured ones by 0.5 eV on average, and was about as often too wide as too narrow."], "caution": "Some of these results are doubtful; see the notes after them.", "structure": {"cell": {"a": 8.679, "b": 6.456, "c": 4.712}, "sites": [["V", "4a", 0, 0, 0], ["P", "4c", 0.1767, 0.25, 0.4763], ["O", "4c", 0.1178, 0.25, 0.7879], ["O", "4c", 0.356, 0.25, 0.445], ["O", "8d", 0.1211, 0.0528, 0.3323]], "relaxed_in": "r²SCAN+U (U = 1 eV on V)", "starting_structure": "a calculated one from the Alexandria database"}, "values": {"magnetic_order": "antiferromagnetic", "kind_of_order_is_decided_in_this_method": true, "net_moment_μB_per_formula_unit": 0.0, "site_moments_μB": {"V": [1.51, -1.51]}, "list_of_orders": [{"order": "spins opposed in all of the V–V pairs at 3.25 Å, all at 4.70 Å and half at 4.93 Å", "energy_meV_per_magnetic_atom": -11.1}, {"order": "the ground state's order (spins opposed in all of the V–V pairs at 3.25 Å, none at 4.70 Å and none at 4.93 Å)", "energy_meV_per_magnetic_atom": -10.2}, {"order": "spins opposed in all of the V–V pairs at 3.25 Å, none at 4.70 Å and half at 4.93 Å", "energy_meV_per_magnetic_atom": -10.1}, {"order": "spins opposed in all of the V–V pairs at 3.25 Å, none at 4.70 Å and all at 4.93 Å", "energy_meV_per_magnetic_atom": -10.0}, {"order": "parallel spins", "energy_meV_per_magnetic_atom": 0}]}, "ground_state": {"method": "r²SCAN+U", "program": "dft", "energy_above_hull_meV_per_atom": 7}, "notes_on_the_results": {"notes": ["By their coarse meshes of k-points, the list's energies can be several meV off.", "With no atom moved, an order that alternates from cell to cell lies 0.8 meV per V lower than the order that the search found.", "The crystal lies 7 meV per atom above another structure of this formula, a measured one (COD 8103857) in space group Cmcm.", "Spins are opposed in all of the V–V pairs at 3.23 Å. The spins form alternating (010) layers, 3.2 Å apart.", "No state is clearly lower than this one, of those found from 16 collinear starts. The list's distances and energies, per V, are from rougher runs with fewer k-points, on the structure relaxed from parallel spins. With the two compared states relaxed and with the full k-points, this state lies 11.3 meV per V below parallel spins. The list leaves out further states, from −5.8 up.", "The electrons with a U may settle in several states, and this is the lowest that a search found in this cell."]}}